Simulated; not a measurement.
{"formula": "Sr2CmO4", "space_group": "Pbam", "property": "magnetic ground state among collinear orders", "method": {"name": "r²SCAN", "program": "dft", "known_error": "On compounds of Ce, Yb and the actinides in our tests, it told rightly whether a magnet has a net moment or is an antiferromagnet in 29 of 41, and gave moments to 30 of 43 that have no magnetic order."}, "notes": ["The moments are spins alone, and a site's is that within a sphere whose radius is about 0.4 of its atom's shortest bond.", "A label such as O2 counts that element's sites, in the structure's order.", "The values with spin–orbit coupling rest on a further run, with no atom moved and the spins started along c. All the others leave it out.", "Nearly all the compounds of Cm from which the hull is built are copies of like elements' compounds, so a missing competing phase is likelier than usual.", "A partly filled 5f shell has several states in r²SCAN, and a calculation can end in one that is up to 0.1 eV per atom above the lowest, with another gap and another ranking of the magnetic orders.", "The moments on curium are the spins alone, without the orbital moment, which opposes the spin and is usually as large or larger. The real moments on curium, and their order, may be quite different, or they may vanish.", "r²SCAN puts the filled 5f levels of curium too high and the empty ones too low, so the real gap may be much wider than r²SCAN's, as it was by 1.5 to 2 eV in our tests of three dioxides."], "caution": "Some of these results are doubtful; see the notes after them.", "structure": {"cell": {"a": 6.169, "b": 10.082, "c": 3.627}, "sites": [["Sr", "4g", 0.0696, 0.3227, 0], ["Cm", "2b", 0, 0, 0.5], ["O", "4g", 0.2311, 0.0478, 0], ["O", "4h", 0.1368, 0.8085, 0.5]], "relaxed_in": "r²SCAN", "starting_structure": "a guess, made by putting other elements into another crystal's structure, with its cell estimated from like compounds, by learned potentials and a fit to DFT's volumes"}, "values": {"magnetic_order": "antiferromagnetic", "kind_of_order_is_decided_in_this_method": true, "net_moment_μB_per_formula_unit": 0.0, "site_moments_μB": {"Cm": [5.54, -5.54], "O2": [0.14, -0.14]}, "with_spin_orbit": {"sizes_of_spin_moments_μB": {"Cm": 5.3}}, "without_it_on_the_same_k_points": {"sizes_of_spin_moments_μB": {"Cm": 5.54}}, "list_of_orders": [{"order": "the ground state's order (spins opposed in all of the Cm–Cm pairs at 3.63 Å, all at 5.91 Å and none at 6.17 Å)", "energy_meV_per_magnetic_atom": -15.9}, {"order": "spins opposed in all of the Cm–Cm pairs at 3.63 Å, half at 5.91 Å and none at 6.17 Å", "energy_meV_per_magnetic_atom": -14.0}, {"order": "spins opposed in all of the Cm–Cm pairs at 3.63 Å, half at 5.91 Å and all at 6.17 Å", "energy_meV_per_magnetic_atom": -13.6}, {"order": "spins opposed in all of the Cm–Cm pairs at 3.63 Å, none at 5.91 Å and none at 6.17 Å", "energy_meV_per_magnetic_atom": -12.0}, {"order": "parallel spins", "energy_meV_per_magnetic_atom": 0}]}, "ground_state": {"method": "r²SCAN", "program": "dft", "energy_above_hull_meV_per_atom": 0}, "notes_on_the_results": {"notes": ["By their coarse meshes of k-points, the list's energies can be several meV off.", "Spins are opposed in all of the Cm–Cm pairs at 3.63 Å.", "This is the lowest state found from eight collinear starts. The list's distances and energies, per Cm, are from rougher runs with fewer k-points, on the structure relaxed from parallel spins. With the two compared states relaxed and with the full k-points, this state lies 16.2 meV per Cm below parallel spins. The list leaves out further states, from +5.1 up."]}}